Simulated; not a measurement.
{"formula": "Rh4Zn2AlSn", "space_group": "P4/mmm", "property": "optical response and colour of a metal", "method": {"name": "r²SCAN", "program": "dft", "known_error": "In our tests on 21 metals, its reflectance near 633 nm missed the measured one by 4 percentage points in the median, but by 19 to 28 in copper, TiN and AuAl₂, and in an earlier test by 38 in VN."}, "notes": ["The spectrum is that of independent particles, without local fields or spin–orbit coupling. The free electrons' damping isn't calculated, but taken as 0.1 eV. The transitions between bands are smeared by 0.1 eV, and their lifetimes, which would smooth peaks and dips, are left out.", "A reflectance is a flat surface's at normal incidence, and the colour is that of its mirror reflection in daylight. They and ε are means over polarisations. The film is free-standing and has that mean ε, and the sunlight is AM1.5G. The sphere is far smaller than the wavelength, and a value for a range is a mean over photon energy.", "The lowest plasmon is taken as the first energy at which ε₁ rises through zero with an ε₂ under 2, or under 5 if that zero is sharp. The strongest peak of energy loss can lie far higher. Over 8 eV ε₁ often grazes zero, so the plasmon can be many eV wide, and another zero could have counted. Its energy hasn't been tested against measurement."], "structure": {"cell": {"a": 4.298, "c": 6.091}, "sites": [["Rh", "4i", 0, 0.5, 0.2583], ["Zn", "1a", 0, 0, 0], ["Zn", "1d", 0.5, 0.5, 0.5], ["Al", "1b", 0, 0, 0.5], ["Sn", "1c", 0.5, 0.5, 0]], "relaxed_in": "r²SCAN", "starting_structure": "a calculated one from the Open Quantum Materials Database"}, "values": {"unscreened_plasma_energy_of_free_electrons_eV": 4.81, "polarisation_of_plasmon_and_onset": "none, as they are those of the mean ε", "lowest_plasmon_eV": 18.88, "interband_onset_eV": null, "reflectance_percent": {"450 nm": 48, "550 nm": 52, "633 nm": 50, "650 nm": 50}, "permittivity_at_633_nm": {"ε1": 3.1, "ε2": 19}, "interband_ε2": {"0.5 eV": 13, "0.75 eV": 16, "1 eV": 20, "1.25 eV": 22, "1.5 eV": 21, "2 eV": 19, "3 eV": 12, "5 eV": 4.0}, "colour_CIELAB": {"L*": 77, "a*": -3, "b*": 3, "C*": 4}, "sunlight_absorbed_by_an_opaque_piece_percent": 46, "daylight_through_a_10_nm_film_percent": 24, "width_of_hyperbolic_range_eV": 0.0, "absorption_of_a_small_sphere_in_water_um2_per_um3": {"400 to 700 nm": 16, "700 to 1350 nm": 6.1}, "mean_interband_ε2_from_800_to_2500_nm": 19}, "ground_state": {"method": "r²SCAN", "program": "dft", "energy_above_hull_meV_per_atom": 6, "magnetic_order": "none"}, "notes_on_the_results": {"notes": ["The mean ε₁ first rises through zero at 0.97 eV, but with an ε₂ of 22 that is too damped to count as a plasmon. The lowest zero that is sharp, or has little loss, is the plasmon at 18.88 eV.", "Up to 8 eV, the mean ε₂ of the transitions between bands has local peaks of 22 at 1.3 eV and 8.9 at 5.8 eV. It is already over 1 at 0.3 eV, the lowest energy that is looked at, so no onset is given. A clear window, in which it stays under 1 just above the plasmon, is looked for only where the plasmon lies under 5 eV.", "Between 0.5 and 5 eV, a small sphere of it in water absorbs with its most prominent peak at 4.24 eV, where its cross-section for each volume is 61 μm² per μm³ and ε is −0.56 + 5.8i for the polarisation that absorbs most. The sphere's plasmon needs ε₁ near −3.5 and a small ε₂.", "From 3.02 eV to 3.23 eV, ε₁ is negative for one polarisation and positive for another, and that is the widest of several such stretches. But to count as hyperbolic it has to be larger in size than ε₂ in both, and no such range is 0.05 eV wide. Within that stretch it comes nearest at 3.16 eV, where ε is −0.48 + 11i across c and 0.08 + 12i along c."]}, "run_times": {"this_property": ["r²SCAN single point with independent-particle optics (8 atoms, 490 k-points, 56 empty bands): 22 min on 4 vCPUs (AMD EPYC)."]}}